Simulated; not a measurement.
{"formula": "Ac2NiMnO6", "space_group": "C2/m", "property": "orbital make-up of the electronic states", "method": {"name": "r²SCAN+U (U = 2.4 eV on Ni and 1.7 eV on Mn), with Löwdin's projections of the states", "program": "our DFT code", "known_error": "In our tests on eleven compounds of Cr to Ni, VASP's U, which acts on other orbitals than our DFT code's, gave the d states 1 to 9 points more of the valence edge, in one made the lowest empty state another band's, and moved the d states' centre up by up to 0.4 eV and the anion's p down by up to 0.6 in the five where those were compared, while another choice of orbitals often changes a share by 10 to 60% of itself."}, "notes": ["Our DFT code projects the states on free atoms' orbitals, made orthogonal by Löwdin's method, and our own script averages over energy, so counts and shares are approximate.", "A shell's centre is the mean energy of the middle 80% of its filled states, over all its element's atoms, and its marks are the means around their 10% and 90% points. Its count includes its share of the bonds, so a formally empty shell has one too.", "What a shell has below the lowest energy that is counted, as in the 2s bands of N, O and F, is left out, so its count can be short.", "Energies are from the valence-band top, and states are counted down to −12 eV. A shell may have gaps between its marks, so its centre is a mean and needn't be a level. Weight in a distant band can pull a mark far out, and the centre too.", "The U lowers the filled states of the shell that it acts on and raises the empty ones, so these figures depend on its size.", "The shares of the highest filled and the lowest empty state are means over any states that are degenerate with them. Those within 0.3 eV can differ, since a flatter band nearby can outweigh that state.", "The rest of the states lies in shells that aren't named, such as most elements' outer s, or in no orbital, as between the atoms. Most metals' empty p shells aren't projected on, so their neighbours' counts and shares take in part of that weight.", "The d shell of Ac is wide enough to take in part of the neighbours' states, so its weight in the filled states can be too high.", "The f shell of Ac is empty in the free atom, so its count is mixed in from other states, and its weight in the filled states depends much on the projection.", "The values leave out spin–orbit coupling.", "The remaining notes are on the crystal's structure and ground state.", "In our tests on oxides, the gap in r²SCAN with a U missed measured ones by 0.5 eV on average, and was about as often too wide as too narrow.", "r²SCAN+U can choose the wrong magnetic order, or give one to a crystal that really has none."], "structure": {"cell": {"a": 9.626, "b": 5.552, "c": 5.577, "beta": 125.38}, "sites": [["Ni", "2a", 0, 0, 0], ["Mn", "2d", 0, 0.5, 0.5], ["Ac", "4i", 0.25, 0, 0.7496], ["O", "4i", 0.2578, 0, 0.2272], ["O", "8j", 0.0156, 0.2574, 0.2738]], "relaxed_in": "r²SCAN+U (U = 2.4 eV on Ni and 1.7 eV on Mn)", "starting_structure": "a calculated one from the Alexandria database"}, "values": {"filled_shells": {"Ni 3d": {"electrons_per_atom": 8.1, "centre_eV": -3.02, "lower_mark_eV": -5.5, "upper_mark_eV": -0.9}, "Mn 3d": {"electrons_per_atom": 4.8, "centre_eV": -4.05, "lower_mark_eV": -5.7, "upper_mark_eV": -1.2}, "Ac 6d": {"electrons_per_atom": 1.0, "centre_eV": -3.05, "lower_mark_eV": -5.2, "upper_mark_eV": -1.2}, "Ac 5f": {"electrons_per_atom": 0.4, "centre_eV": -2.71, "lower_mark_eV": -5.4, "upper_mark_eV": -1.0}, "O 2p": {"electrons_per_atom": 4.9, "centre_eV": -2.6, "lower_mark_eV": -5.1, "upper_mark_eV": -0.9}}, "shares_within_0.3_eV_of_the_valence_band_top_percent": {"O 2p": 76, "Ni 3d": 19, "Mn 3d": 1, "Ac 6d": 1, "the rest": 3}, "shares_within_0.3_eV_of_the_conduction_band_bottom_percent": {"Mn 3d": 53, "O 2p": 28, "Ac 5f": 2, "Ni 3d": 1, "Ac 6d": 1, "the rest": 15}, "shares_of_the_highest_filled_state_percent": {"O 2p": 77, "Ni 3d": 21, "the rest": 2}, "shares_of_the_lowest_empty_state_percent": {"Mn 3d": 55, "O 2p": 23, "Ac 5f": 2, "Ni 3d": 1, "Ac 6d": 1, "the rest": 18}, "other_spins_edge_below_the_valence_band_top_eV": 0.6, "other_spins_edge_above_the_conduction_band_bottom_eV": 1.32, "top_and_bottom_have_opposite_spins": false}, "ground_state": {"method": "r²SCAN+U", "program": "our DFT code", "energy_above_hull_meV_per_atom": 0, "magnetic_order": "ferromagnetic"}, "run_times": {"this_property": ["Our DFT code, r²SCAN+U single point with density of states (10 atoms, 6×6×6 k-mesh, 12×12×12 k-mesh for the density of states, spin-polarised): 1.7 min on 16 vCPUs (Intel Xeon)."]}}